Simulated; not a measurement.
{"formula": "Ti2GeC", "space_group": "P6_3/mmc", "property": "the elastic constants, and the bulk, shear and Young's moduli, in a hybrid", "method": {"name": "small strains in a hybrid, starting from the crystal as relaxed in PBE0", "program": "dft", "run_in": "PBE0", "as_run": ["The DFT code strained the relaxed crystal in PBE0. Its stresses are corrected for a coarse k-mesh by runs of r²SCAN. r²SCAN has next to no gap there, so a second coarse mesh checks that correction. With unscreened exchange a metal's shear constants may be further off."], "in_general": "The crystal is strained slightly along each independent direction, in the hybrid that relaxed it and its own magnetic order. Each cell's atoms are relaxed on a coarse k-mesh, and r²SCAN's change of stress on a fine one corrects for that, except in a magnetic or correlated insulator, or where a strain nearly closes r²SCAN's gap. The moduli are Hill's means at 0 K. The DFT code relaxes the crystal and each strained cell's atoms, and gives the stresses. Our own scripts combine them and fit the constants.", "caveats": ["Those differ slightly, which adds to the error of any difference between the runs, and can by itself fail a check."]}, "caution": "Some of these results are doubtful; see the notes after them.", "structure": {"cell": {"a": 3.051, "c": 12.965}, "sites": [["Ti", "4f", "1/3", "2/3", 0.5889], ["Ge", "2c", "1/3", "2/3", 0.25], ["C", "2a", 0, 0, 0]], "relaxed_in": "PBE0", "starting_structure": "a calculated one from the Materials Project"}, "values": {"bulk_modulus_in_GPa": 175, "shear_modulus_in_GPa": 121, "Young's_modulus_in_GPa": 295}, "notes_on_the_results": {"notes": ["The DFT code strained the relaxed crystal in PBE0. Its stresses are corrected for a coarse k-mesh by runs of r²SCAN. r²SCAN has next to no gap there, so a second coarse mesh checks that correction. With unscreened exchange a metal's shear constants may be further off.", "Elastic constants in GPa (atoms relaxed under strains of about 2%, x along a and y in the plane of a and b): C₁₁ = 319, C₁₂ = 90.2, C₁₃ = 108, C₃₃ = 328, C₄₄ = 136.", "A polycrystal, by Hill's mean: bulk modulus 175 GPa, shear modulus 121 GPa, Young's modulus 295 GPa, Poisson's ratio 0.22.", "With 243 k-points on the coarse mesh in place of 128, the bulk and shear moduli are 175 and 125 GPa, and single strains' stiffnesses move by up to 9%.", "Held at PBE0's lattice and not its own, and with its atoms relaxed, r²SCAN gives a bulk modulus of 179 GPa and a shear modulus of 120 GPa."], "on_the_method": {"caveats": ["With 243 k-points on the coarse mesh in place of 128, the bulk and shear moduli are 175 and 125 GPa, and single strains' stiffnesses move by up to 9%."]}}, "run_times": {"this_calculation": ["r²SCAN relaxation in a fixed cell for the elastic constants, 5 runs (8 atoms, 2,904 k-points): from 23 s (3 steps) to 83 s (5 steps) on 16 vCPUs, summing to 3.8 min.", "PBE0 relaxation in a fixed cell for the elastic constants, 4 runs (8 atoms, 128 k-points): from 29 s (3 steps) to 3.6 min (5 steps) on 16 vCPUs, summing to 6.7 min.", "r²SCAN single point for the elastic constants, 8 runs (8 atoms): from 4 s to 10 s (both of those: 128 k-points) on 4 vCPUs (AMD EPYC), summing to 61 s.", "r²SCAN single point for the elastic constants, 2 runs (8 atoms, 2,904 k-points): 14 s each on 4 vCPUs (AMD EPYC).", "r²SCAN single point for the elastic constants, 2 runs (8 atoms, 2,904 k-points): 16 to 30 s each on 16 vCPUs.", "PBE0 single point for the elastic constants, 4 runs (8 atoms, 243 k-points): 46 to 97 s each on 16 vCPUs, summing to 4.8 min.", "Together these used 4.4 vCPU-hours."]}}